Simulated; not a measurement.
{"formula": "Pt4AuZn10", "space_group": "R-3m", "property": "Bader charges", "method": {"name": "r²SCAN, with Bader's analysis of the density", "program": "our DFT code", "known_error": "In our tests on over 100 crystals, our DFT code's and VASP's mean charges of an element differed by 0.01 e in the median, and by about 0.3 e at most, in perchlorates, where our DFT code's match a calculation with all the electrons."}, "notes": ["A Bader charge is not an oxidation state: in a salt it's usually smaller, and in an alloy it also counts how the atoms share the space.", "Our own script averages the atoms' charges, and gives any maximum of the density on a bond between two like atoms of a non-metal or metalloid to those atoms.", "Electrons between the atoms, as in an electride, count as an atom's unless the density has a maximum there.", "The values leave out spin–orbit coupling."], "values": {"mean_charges_e": {"Pt": -1.1, "Au": -0.92, "Zn": 0.53}, "mean_basin_volumes_Å3": {"Pt": 23.9, "Au": 24.6, "Zn": 14.0}}, "structure": {"cell": {"a": 4.216, "c": 50.668}, "sites": [["Pt", "6c", 0, 0, 0.1998], ["Pt", "6c", 0, 0, 0.401], ["Au", "3a", 0, 0, 0], ["Zn", "6c", 0, 0, 0.0527], ["Zn", "6c", 0, 0, 0.1495], ["Zn", "6c", 0, 0, 0.25], ["Zn", "6c", 0, 0, 0.3514], ["Zn", "6c", 0, 0, 0.4515]], "relaxed_in": "r²SCAN", "starting_structure": "a calculated one from the Alexandria database"}, "ground_state": {"method": "r²SCAN", "program": "our DFT code", "energy_above_hull_meV_per_atom": 97, "magnetic_order": "none"}, "run_times": {"this_property": ["Our DFT code, r²SCAN single point with Bader charges (15 atoms, 361 k-points): 22 s on 16 vCPUs (Intel Xeon)."]}}